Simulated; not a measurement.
{"series": "Al(N(CH3)2)2Cl* → Al(N(CH3)2)2* + Cl*, on the clean faces of conductors", "what_changes": "the face", "about": "These values are gathered from the members' own records, and the series may have further members that aren't given here. A pair of members is compared in the methods that have both. The methods disagree on it if two put it in opposite orders, each by more than any stated margin, and it's otherwise too close to tell if one is within that margin. Signs are counted likewise. A percentage is null where the mean size is within the margin. Agreement between methods doesn't show that they're right.", "quantities": [{"quantity": "the reaction's energy, in eV", "methods_and_checks": ["Plane-wave PAW DFT. rev-vdW-DF2 made the structures and vibrations, from starts that learned potentials proposed, and r²SCAN+rVV10, optB88-vdW and RPBE are single points on those structures. optB88-vdW is close kin to rev-vdW-DF2, so their agreement shows little, and RPBE has no dispersion, so it binds large fragments too weakly. A star marks what is adsorbed. Each fragment is alone in its cell on a clean face, where a film that grows is crowded and rough. Energies are electronic, with no zero-point energy unless they say so. Against 9 binding energies of H, O and small molecules on Ru, Rh and Ir, derived from measurements, the mean absolute error was 0.33 eV (29% of the mean size) in rev-vdW-DF2, 0.49 (43%) in r²SCAN+rVV10, 0.33 (29%) in optB88-vdW and 0.29 (25%) in RPBE. In rev-vdW-DF2, all of them were too strong. RPBE's error is mostly that of NH₃ and two alkanes, which it binds too weakly or not at all. In rev-vdW-DF2, 7 differences between them of over 0.2 eV (0.61 on average) were 25% off, and 100% had the right sign. So rev-vdW-DF2 missed our pass mark (0.2 eV and 25%, with differences under 50% off and 85% right in sign). Trends between faces are barely tested. No measured case had a halogen, a precursor or a large ligand, or was on Mo or a compound. In all 26 whole reactions that were checked against tabulated enthalpies (of metal halides, carbonyls and RuO₄), all four methods put the way from the gaseous precursor to the film too far uphill, by a mean 1.6 to 1.9 eV a molecule (47% to 57% of the mean size). Their spread doesn't show this error, and how it's shared among the steps is unknown."], "members": [{"member": "Al₃Sc(111)", "rev-vdW-DF2": 0.07, "r²SCAN+rVV10": 0.11, "optB88-vdW": 0.11, "RPBE": -0.18}, {"member": "Al₃Ta(110)", "rev-vdW-DF2": 0.64, "r²SCAN+rVV10": 0.75, "optB88-vdW": 0.69, "RPBE": 0.43}, {"member": "Al₃Ti(110)", "rev-vdW-DF2": 0.33, "r²SCAN+rVV10": 0.38, "optB88-vdW": 0.37, "RPBE": 0.15}, {"member": "CoAl(110)", "rev-vdW-DF2": 0.03, "r²SCAN+rVV10": -0.08, "optB88-vdW": 0.18, "RPBE": 0.1}, {"member": "D0₂₃-ZrAl₃(110)", "rev-vdW-DF2": 0.08, "r²SCAN+rVV10": 0.14, "optB88-vdW": 0.15, "RPBE": -0.09}, {"member": "IrAl(110)", "rev-vdW-DF2": 0.23, "r²SCAN+rVV10": 0.2, "optB88-vdW": 0.37, "RPBE": 0.26}, {"member": "NiAl(100)", "rev-vdW-DF2": 0.17, "r²SCAN+rVV10": 0.15, "optB88-vdW": 0.26, "RPBE": 0.11}, {"member": "NiAl(110)", "rev-vdW-DF2": 0.74, "r²SCAN+rVV10": 0.65, "optB88-vdW": 0.86, "RPBE": 0.77}, {"member": "Ni₂Al₃(10-11)", "rev-vdW-DF2": 0.34, "r²SCAN+rVV10": 0.33, "optB88-vdW": 0.43, "RPBE": 0.3}, {"member": "RhAl(110)", "rev-vdW-DF2": 0.18, "r²SCAN+rVV10": 0.13, "optB88-vdW": 0.31, "RPBE": 0.23}, {"member": "RuAl(100)", "rev-vdW-DF2": 0.55, "r²SCAN+rVV10": 0.76, "optB88-vdW": 0.57, "RPBE": 0.31}, {"member": "RuAl(110)", "rev-vdW-DF2": 0.4, "r²SCAN+rVV10": 0.46, "optB88-vdW": 0.51, "RPBE": 0.56}, {"member": "γ-TiAl(110)", "rev-vdW-DF2": 0.32, "r²SCAN+rVV10": 0.4, "optB88-vdW": 0.37, "RPBE": 0.19}, {"member": "η₂-CuAl(001)", "rev-vdW-DF2": 0.16, "r²SCAN+rVV10": 0.13, "optB88-vdW": 0.23, "RPBE": 0.1}, {"member": "θ-CuAl₂(001)", "rev-vdW-DF2": 0.48, "r²SCAN+rVV10": 0.75, "optB88-vdW": 0.42, "RPBE": 0.29}, {"member": "θ-CuAl₂(101)", "rev-vdW-DF2": 0.47, "r²SCAN+rVV10": 0.44, "optB88-vdW": 0.6, "RPBE": 0.41}], "agreement": {"margin": 0.05, "all methods but RPBE": {"on_each_member's_sign": {"agree": 15, "disagree": 1}, "on_each_pair's_order": {"agree": 85, "disagree": 7, "too_close_to_tell": 28}}, "all methods": {"on_each_member's_sign": {"agree": 13, "disagree": 3}, "on_each_pair's_order": {"agree": 73, "disagree": 15, "too_close_to_tell": 32}}, "r²SCAN+rVV10 against rev-vdW-DF2": {"on_each_member's_sign": {"agree": 15, "disagree": 0, "too_close_to_tell": 1}, "on_each_pair's_order": {"agree": 94, "disagree": 3, "too_close_to_tell": 23}, "mean_difference": 0.0319, "mean_absolute_difference_as_percent_of_the_mean_size": 24.1, "mean_absolute_difference_in_changes_between_members_as_percent_of_their_mean_size": 46.2}, "optB88-vdW against rev-vdW-DF2": {"on_each_member's_sign": {"agree": 15, "disagree": 0, "too_close_to_tell": 1}, "on_each_pair's_order": {"agree": 100, "disagree": 1, "too_close_to_tell": 19}, "mean_difference": 0.0775, "mean_absolute_difference_as_percent_of_the_mean_size": 26.2, "mean_absolute_difference_in_changes_between_members_as_percent_of_their_mean_size": 24.9}, "RPBE against rev-vdW-DF2": {"on_each_member's_sign": {"agree": 13, "disagree": 2, "too_close_to_tell": 1}, "on_each_pair's_order": {"agree": 88, "disagree": 8, "too_close_to_tell": 24}, "mean_difference": -0.0781, "mean_absolute_difference_as_percent_of_the_mean_size": 37.2, "mean_absolute_difference_in_changes_between_members_as_percent_of_their_mean_size": 58.5}}}, {"quantity": "the barrier, as the rise from the reactants to the highest of them, the top and the products, in eV", "methods_and_checks": ["Plane-wave PAW DFT. rev-vdW-DF2 made the structures and vibrations, from starts that learned potentials proposed, and r²SCAN+rVV10, optB88-vdW and RPBE are single points on those structures. optB88-vdW is close kin to rev-vdW-DF2, so their agreement shows little, and RPBE has no dispersion, so it binds large fragments too weakly. A star marks what is adsorbed. Each fragment is alone in its cell on a clean face, where a film that grows is crowded and rough. Energies are electronic, with no zero-point energy unless they say so. Against 15 barriers of small molecules on Ru, Rh, Ir and NiAl, derived from measurements (three are those of functionals that match molecular beams, one of them RPBE), the mean absolute error was 0.41 eV (46% of the mean size) in rev-vdW-DF2, 0.50 (55%) in r²SCAN+rVV10, 0.35 (39%) in optB88-vdW and 0.16 (18%) in RPBE. On average rev-vdW-DF2 put the 7 from the gas 0.56 eV (77%) too low, the 5 splittings on the surface 0.29 eV (31%) too low and the 3 recombinations 0.28 eV (22%) too high. In rev-vdW-DF2, 29 differences between them of over 0.2 eV (0.87 on average) were 58% off, and 86% had the right sign. So rev-vdW-DF2 missed our pass mark (0.2 eV and 25%, with differences under 50% off and 85% right in sign). RPBE met it. Trends between faces are barely tested. No measured case had a halogen, a precursor or a large ligand, or was on Mo or a silicide. In all 26 whole reactions that were checked against tabulated enthalpies (of metal halides, carbonyls and RuO₄), all four methods put the way from the gaseous precursor to the film too far uphill, by a mean 1.6 to 1.9 eV a molecule (47% to 57% of the mean size). Their spread doesn't show this error, and how it's shared among the steps is unknown."], "members": [{"member": "Al₃Sc(111)", "rev-vdW-DF2": 0.46, "r²SCAN+rVV10": 0.56, "optB88-vdW": 0.49, "RPBE": 0.37}, {"member": "Al₃Ta(110)", "rev-vdW-DF2": 0.64, "r²SCAN+rVV10": 0.75, "optB88-vdW": 0.69, "RPBE": 0.5}, {"member": "Al₃Ti(110)", "rev-vdW-DF2": 0.4, "r²SCAN+rVV10": 0.48, "optB88-vdW": 0.43, "RPBE": 0.37}, {"member": "CoAl(110)", "rev-vdW-DF2": 0.35, "r²SCAN+rVV10": 0.23, "optB88-vdW": 0.45, "RPBE": 0.29}, {"member": "D0₂₃-ZrAl₃(110)", "rev-vdW-DF2": 0.28, "r²SCAN+rVV10": 0.35, "optB88-vdW": 0.31, "RPBE": 0.24}, {"member": "IrAl(110)", "rev-vdW-DF2": 0.68, "r²SCAN+rVV10": 0.75, "optB88-vdW": 0.75, "RPBE": 0.72}, {"member": "NiAl(100)", "rev-vdW-DF2": 0.76, "r²SCAN+rVV10": 0.86, "optB88-vdW": 0.75, "RPBE": 0.44}, {"member": "NiAl(110)", "note": "On a rigid slab the saddle has no imaginary mode, so its lowest one is left out of the rates.", "rev-vdW-DF2": 0.85, "r²SCAN+rVV10": 0.87, "optB88-vdW": 0.9, "RPBE": 0.77}, {"member": "Ni₂Al₃(10-11)", "rev-vdW-DF2": 1.02, "r²SCAN+rVV10": 1.1, "optB88-vdW": 1.02, "RPBE": 0.73}, {"member": "RhAl(110)", "rev-vdW-DF2": 0.52, "r²SCAN+rVV10": 0.5, "optB88-vdW": 0.61, "RPBE": 0.41}, {"member": "RuAl(100)", "rev-vdW-DF2": 0.69, "r²SCAN+rVV10": 0.84, "optB88-vdW": 0.71, "RPBE": 0.57}, {"member": "RuAl(110)", "rev-vdW-DF2": 0.4, "r²SCAN+rVV10": 0.46, "optB88-vdW": 0.51, "RPBE": 0.56}, {"member": "γ-TiAl(110)", "rev-vdW-DF2": 0.4, "r²SCAN+rVV10": 0.49, "optB88-vdW": 0.43, "RPBE": 0.38}, {"member": "η₂-CuAl(001)", "rev-vdW-DF2": 0.95, "r²SCAN+rVV10": 0.96, "optB88-vdW": 1.03, "RPBE": 0.9}, {"member": "θ-CuAl₂(001)", "rev-vdW-DF2": 0.86, "r²SCAN+rVV10": 1.11, "optB88-vdW": 0.84, "RPBE": 0.52}, {"member": "θ-CuAl₂(101)", "rev-vdW-DF2": 0.63, "r²SCAN+rVV10": 0.7, "optB88-vdW": 0.64, "RPBE": 0.41}], "agreement": {"margin": 0.05, "all methods but RPBE": {"on_each_member's_sign": {"agree": 16, "disagree": 0}, "on_each_pair's_order": {"agree": 93, "disagree": 4, "too_close_to_tell": 23}}, "all methods": {"on_each_member's_sign": {"agree": 16, "disagree": 0}, "on_each_pair's_order": {"agree": 74, "disagree": 15, "too_close_to_tell": 31}}, "r²SCAN+rVV10 against rev-vdW-DF2": {"on_each_member's_sign": {"agree": 16, "disagree": 0}, "on_each_pair's_order": {"agree": 98, "disagree": 3, "too_close_to_tell": 19}, "mean_difference": 0.07, "mean_absolute_difference_as_percent_of_the_mean_size": 14.2, "mean_absolute_difference_in_changes_between_members_as_percent_of_their_mean_size": 31.1}, "optB88-vdW against rev-vdW-DF2": {"on_each_member's_sign": {"agree": 16, "disagree": 0}, "on_each_pair's_order": {"agree": 102, "disagree": 0, "too_close_to_tell": 18}, "mean_difference": 0.0419, "mean_absolute_difference_as_percent_of_the_mean_size": 7.4, "mean_absolute_difference_in_changes_between_members_as_percent_of_their_mean_size": 17.1}, "RPBE against rev-vdW-DF2": {"on_each_member's_sign": {"agree": 16, "disagree": 0}, "on_each_pair's_order": {"agree": 79, "disagree": 10, "too_close_to_tell": 31}, "mean_difference": -0.107, "mean_absolute_difference_as_percent_of_the_mean_size": 21.3, "mean_absolute_difference_in_changes_between_members_as_percent_of_their_mean_size": 56.2}}}]}